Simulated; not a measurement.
{"formula": "Ag3SiF8", "space_group": "C222", "property": "plasma frequency and Fermi velocity", "method": {"name": "r²SCAN", "program": "The DFT code and BoltzTraP2 26.3.1", "known_error": "In our tests on 28 metals, its plasma frequencies missed the measured ones by 13% in the median and were mostly too high, most of all in the magnets Fe and FeSn, at 1.7 and 2.6 times the measured."}, "notes": ["BoltzTraP2 interpolated the bands from 1248 irreducible k-points. The sums over the Fermi surface are at 300 K, without spin–orbit coupling. The plasma frequency is Drude's, unscreened. All electrons are taken to have one mean free path λ, which isn't calculated. Correlations that make electrons heavier are left out.", "These are the figures of the magnetic order that is given, and can change much with that order.", "The remaining notes are on the crystal's structure and ground state.", "Without a U, r²SCAN can turn an insulating oxide or halide with moments into a metal.", "r²SCAN can give a metal moments that are too large, or that the real one lacks, and can choose the wrong order."], "caution": "Some of these results are doubtful; see the notes after them.", "values": {"plasma_frequency_eV": 0.76, "rms_fermi_velocity_1e5_m_per_s": 0.93, "resistivity_times_mean_free_path_1e-16_ohm_m2": 92.9, "lowest_plasma_frequency_eV": 0.19, "highest_plasma_frequency_eV": 1.08, "resistivity_times_mean_free_path_along_best_axis_1e-16_ohm_m2": 60.2, "resistivity_times_mean_free_path_along_worst_axis_1e-16_ohm_m2": 921, "spin_polarisation_of_current_percent": -100}, "structure": {"cell": {"a": 5.55, "b": 10.488, "c": 6.731}, "sites": [["Ag", "2a", 0, 0, 0], ["Ag", "4k", 0.25, 0.25, 0.7534], ["Si", "2d", 0, 0, 0.5], ["F", "4g", 0, 0.206, 0], ["F", "4h", 0, 0.1652, 0.5], ["F", "8l", 0.2143, 0.0032, 0.6771]], "relaxed_in": "r²SCAN", "starting_structure": "a calculated one from the Alexandria database"}, "ground_state": {"method": "r²SCAN", "program": "dft", "energy_above_hull_meV_per_atom": 63, "magnetic_order": "ferromagnetic", "kind_of_order_is_decided_in_this_method": false}, "notes_on_the_results": {"notes": ["The plasma frequency is 1.08 eV along a, 0.73 along c and 0.19 along b, with a root mean square of 0.76.", "The resistivity times λ is 60.2 × 10⁻¹⁶ Ω m² along a, 68.5 along c and 921 along b, with a harmonic mean of 92.9.", "The mean plasma frequency is 0.03 eV for the majority spin and 0.76 eV for the minority spin, which add in squares. In these sums the two spins have 0.00 and 0.42 states per eV and atom. With one relaxation time, the current's spin polarisation is 100%, in favour of the minority spin.", "A plasma frequency under 0.2 eV may be mostly the k-mesh's noise.", "The remaining notes are on the crystal's structure and ground state.", "The magnetic order is undecided, since the lowest states are too close to rank with confidence.", "The ground state's Fermi level lies about 0.5 eV below a gap of about 2.1 eV, with 1 hole between them for every 12 atoms."]}, "run_times": {"this_property": ["r²SCAN single point with band energies, 9 runs (12 atoms, 480 k-points, spin-polarised): from 27 s (bands at 90 k-points) to 64 s (bands at 496 k-points) on 16 vCPUs (AMD EPYC), summing to 7.9 min.", "BoltzTraP2, band interpolation and Boltzmann transport, 4 runs (12 atoms, 4 bands): from 3 s (90 irreducible k-points) to 6 s (1,248 irreducible k-points) on 4 vCPUs (AMD EPYC), summing to 15 s.", "Together these used 2.1 vCPU-hours."]}}